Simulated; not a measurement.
{"formula": "Mg4NF5", "space_group": "C2/m", "property": "dielectric response", "method": {"name": "r²SCAN perturbation theory, at 0 K", "program": "dft", "known_error": "In our tests against measurements, in r²SCAN, electronic permittivities of main-group and closed-shell compounds were typically 4% too high (65 crystals), and static ones under 20 were 4% off (85, mostly measured at room temperature)."}, "notes": ["The indices and the reflectance, at normal incidence, hold well below the gap and above the vibrations, and the polarisability is by Clausius and Mossotti's relation. A single permittivity is a mean over directions, and the single index and the reflectance follow from the mean electronic permittivity. The principal indices are listed lowest first, and the birefringence is their spread.", "Tensors have x along a and y in the plane of a and b, and a Born tensor is that of the atom at its site's listed position, with a row for each direction of the field. An element's sites are numbered in the structure's order.", "The listed frequencies are harmonic, at Γ and transverse, with each degenerate set given once. Stability away from Γ wasn't calculated.", "The remaining notes are on the crystal's structure and ground state.", "The gap of a halide in r²SCAN is typically 25 to 35% too narrow, by our tests."], "values": {"static_permittivity": 11.7, "electronic_permittivity": 2.36, "ionic_permittivity": 9.32, "refractive_index": 1.54, "principal_refractive_indices": [1.512, 1.539, 1.561], "birefringence": 0.049, "reflectance_below_the_gap": 0.045, "electronic_polarisability_Å3_per_formula_unit": 8.37, "static_permittivity_tensor": [[6.26, 0, -0.47], [0, 22.2, 0], [-0.47, 0, 6.62]], "electronic_permittivity_tensor": [[2.34, 0, -0.04], [0, 2.44, 0], [-0.04, 0, 2.32]], "born_charges_e": [{"site": "Mg1", "mean": 1.93, "tensor": [[2.17, 0, 0.04], [0, 2.01, 0], [0.05, 0, 1.61]]}, {"site": "Mg2", "mean": 1.86, "tensor": [[1.66, 0, -0.1], [0, 1.99, 0], [-0.11, 0, 1.94]]}, {"site": "N", "mean": -1.94, "tensor": [[-1.72, 0, 0], [0, -2.41, 0], [0.01, 0, -1.7]]}, {"site": "F1", "mean": -1.19, "tensor": [[-0.69, 0, 0.31], [0, -1.19, 0], [0.3, 0, -1.67]]}, {"site": "F2", "mean": -1.15, "tensor": [[-1.53, 0, 0.03], [0, -1.07, 0], [0.06, 0, -0.83]]}, {"site": "F3", "mean": -1.08, "tensor": [[-1.09, 0, -0.13], [0, -1.12, 0], [-0.16, 0, -1.04]]}], "infrared_active_frequencies_cm-1": [57, 168, 192, 203, 234, 252, 288, 305, 369, 387, 413, 446, 563, 603, 635], "permittivity_that_each_adds": [5.17, 0.19, 0.62, 0.04, 0.07, 0.21, 0.72, 0.56, 0.36, 0.25, 0.43, 0.2, 0.28, 0.1, 0.1], "other_optical_frequencies_cm-1": [148, 186, 245, 257, 272, 277, 310, 390, 420, 435, 497, 512], "highest_polar_longitudinal_frequency_cm-1": 707}, "structure": {"cell": {"a": 12.768, "b": 3.092, "c": 5.915, "beta": 106.16}, "sites": [["Mg", "4i", 0.1694, 0, 0.1277], ["Mg", "4i", 0.4976, 0, 0.2349], ["N", "2a", 0, 0, 0], ["F", "2c", 0, 0, 0.5], ["F", "4i", 0.3259, 0, 0.1243], ["F", "4i", 0.3325, 0, 0.668]], "relaxed_in": "r²SCAN", "starting_structure": "a calculated one from the Alexandria database"}, "ground_state": {"method": "r²SCAN", "program": "dft", "energy_above_hull_meV_per_atom": 93, "magnetic_order": "none"}, "notes_on_the_results": {"notes": ["Of the 9.32 that the ions add to the mean permittivity, 5.17 comes from the vibration at 57 cm⁻¹ (kinetic energy 90% F). The polar vibrations' mean frequency, weighted by what each adds and taken over inverse squares, is 75 cm⁻¹.", "The lowest optical vibration's kinetic energy is 90% F, and the highest one's 89% N.", "The structure's symmetry forbids piezoelectricity."]}, "run_times": {"this_property": ["r²SCAN DFPT Γ-point phonons, permittivity and Born charges with their ground state (10 atoms, 135 k-points, further k-points of its own for the field's response): 63 s on 16 vCPUs (Intel Xeon)."]}}